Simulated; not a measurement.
{"formula": "Ca3Al3SbSi2O14", "space_group": "P321", "property": "spin–orbit splittings at the band edges", "method": {"name": "r²SCAN with spin–orbit coupling", "program": "dft", "known_error": "In our tests on 11 semiconductors with no atom heavier than tellurium, r²SCAN's split-off energies were typically 5% under the measured ones (in Carrier and Wei, arXiv:cond-mat/0403409), while its gaps are usually too narrow, and its spin splittings have had only one test against measurement (Sakano et al., arXiv:1205.3005)."}, "notes": ["The bands, and so the gap, were made self-consistent with spin–orbit coupling, with no atom moved.", "Coordinates of k are in the reciprocal axes of the conventional cell.", "The remaining notes are on the crystal's structure and ground state.", "The gap in r²SCAN is typically 20 to 30% too narrow, by our tests."], "structure": {"cell": {"a": 8.019, "c": 4.92}, "sites": [["Ca", "3e", 0.4254, 0, 0], ["Al", "3f", 0.7441, 0, 0.5], ["Sb", "1a", 0, 0, 0], ["Si", "2d", "1/3", "2/3", 0.4586], ["O", "2d", "1/3", "2/3", 0.7836], ["O", "6g", 0.0928, 0.227, 0.7608], ["O", "6g", 0.1562, 0.6849, 0.323]], "relaxed_in": "r²SCAN", "starting_structure": "a calculated one from the Materials Cloud three-dimensional crystals database, as copied in the data set Massive Atomic Diversity"}, "values": {"r²SCAN_gap_without_the_coupling_eV": 4.89, "r²SCAN_gap_with_the_coupling_eV": 4.89, "valence_top_at": "near k = (0, 0, 0.33)", "conduction_bottom_at": "Γ", "valence_spin_splitting_meV": 11, "conduction_spin_splitting_meV": 0, "conduction_spin_splitting_coefficient_α_eV_Å": "under 0.05"}, "ground_state": {"method": "r²SCAN", "program": "dft", "energy_above_hull_meV_per_atom": 2, "magnetic_order": "none"}, "notes_on_the_results": {"notes": ["Without the coupling, neither edge is a threefold level that lies clear of the other bands, so no split-off energy is given.", "Spins at the valence edge: the band's two branches lie 11 meV apart, with their spins along [0 0 1]. The edge is a valley away from the k-points at which time reversal makes them meet, so it has no Rashba coefficient. Of such points the band comes nearest to the edge at A, 38 meV lower, near which its branches part by 2αk, with α of 0.32 eV Å along [0 0 1] and next to nothing across it.", "Spins at the conduction edge: the band's two branches lie within 1 meV of each other. Near Γ they have no splitting that is linear in k, or one with a coefficient under 0.05 eV Å."]}, "run_times": {"this_property": ["r²SCAN+SOC single point with band energies (23 atoms, 36 k-points, with a search for the band edges): 3.0 min on 16 vCPUs (AMD EPYC)."]}}